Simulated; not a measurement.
{"formula": "Na3Mg(CO3)(PO4)", "space_group": "P2_1/m", "property": "Seebeck coefficient against doping and temperature", "of": {"carriers": "electrons"}, "method": {"name": "Boltzmann equation at a constant relaxation time, on HSE06's bands with spin–orbit coupling, as our own script fitted them to its levels and r²SCAN's", "program": "The DFT code and BoltzTraP2 26.3.1", "known_error": "In our only tests with gaps over 1 eV in r²SCAN, on three oxides and TiCoSb, whose gaps reach 2.2 eV, it fell short of all 14 measured coefficients, typically by a third."}, "notes": ["BoltzTraP2 interpolated the bands from 126 k-points that symmetry leaves distinct, and misses further points near the edges by about 3 meV.", "Each mass is that of one parabolic band with as many electrons and the same conductivity or Seebeck coefficient.", "The values without an axis are for grains of all orientations side by side. In so low a symmetry the axes are the conductivity's principal ones, which are found anew at each doping and temperature.", "While one sign of carrier conducts, the coefficient depends on how the relaxation time changes with energy, and not on its length. The second set of values has scattering in proportion to the density of states, which in doped crystals missed measurements by more, nearly always falling short, and sometimes had the wrong sign.", "The highest power factor is sought among the dopings of 10¹⁷ to 10²¹ per cm³ that give the coefficient the carriers' own sign, and leave the Fermi level within 0.5 eV of the gap.", "Doping only moves the Fermi level in the static crystal's bands, which is crude at 10²¹ per cm³. Phonon drag and polarons are left out, and whether the crystal can be so doped or so heated isn't calculated.", "The remaining notes are on the crystal's structure and ground state.", "The gap in r²SCAN is typically 20 to 30% too narrow, by our tests."], "caution": "Some of these results are doubtful; see the notes after them.", "values": {"net_doping_per_cm3": [1e+18, 1e+19, 1e+20, 1e+21], "seebeck_coefficient_microvolt_per_K": {"300 K": [-428, -235, -81, null], "600 K": [-518, -321, -142, null], "900 K": [-571, -374, -186, null]}, "seebeck_coefficient_with_scattering_by_density_of_states_microvolt_per_K": {"300 K": [-378, -191, -53, null], "600 K": [-468, -273, -101, null], "900 K": [-519, -322, -138, null]}, "seebeck_coefficient_by_axis_microvolt_per_K": {"best conducting": {"300 K": [-428, -236, -82, null], "600 K": [-520, -324, -145, null], "900 K": [-576, -379, -193, null]}, "second": {"300 K": [-428, -236, -82, null], "600 K": [-520, -323, -145, null], "900 K": [-575, -378, -191, null]}, "third": {"300 K": [-426, -233, -78, null], "600 K": [-513, -316, -135, null], "900 K": [-559, -361, -170, null]}}, "conductivity_over_relaxation_time_1e18_per_ohm_m_s": {"300 K": [0.046, 0.46, 4.4, null], "600 K": [0.045, 0.44, 4.3, null], "900 K": [0.043, 0.43, 4.1, null]}, "conductivity_over_relaxation_time_by_axis_1e18_per_ohm_m_s": {"best conducting": {"300 K": [0.049, 0.49, 4.7, null], "600 K": [0.048, 0.47, 4.6, null], "900 K": [0.046, 0.46, 4.6, null]}, "second": {"300 K": [0.047, 0.47, 4.6, null], "600 K": [0.046, 0.46, 4.5, null], "900 K": [0.045, 0.45, 4.4, null]}, "third": {"300 K": [0.042, 0.42, 4.0, null], "600 K": [0.04, 0.4, 3.8, null], "900 K": [0.037, 0.37, 3.5, null]}}, "fermi_level_above_the_conduction_band_bottom_eV": {"300 K": [-0.06, 0.0, 0.12, null], "600 K": [-0.18, -0.06, 0.1, null], "900 K": [-0.32, -0.14, 0.07, null]}, "conductivity_mass_in_electron_masses": {"300 K": [0.61, 0.61, 0.64, null], "600 K": [0.63, 0.63, 0.66, null], "900 K": [0.66, 0.66, 0.68, null]}, "seebeck_mass_in_electron_masses": {"300 K": [0.6, 0.6, 0.61, null], "600 K": [0.6, 0.6, 0.61, null], "900 K": [0.61, 0.61, 0.61, null]}, "highest_power_factor_over_relaxation_time_1e10_W_per_m_K2_s": {"300 K": 3.2, "600 K": 8.7, "900 K": 15}, "doping_at_that_power_factor_per_cm3": {"300 K": 4e+19, "600 K": 1e+20, "900 K": 2e+20}, "seebeck_coefficient_at_that_power_factor_microvolt_per_K": {"300 K": -130, "600 K": -137, "900 K": -145}, "gap_of_these_bands_eV": 6.51}, "structure": {"cell": {"a": 5.126, "b": 6.606, "c": 8.805, "beta": 90.31}, "sites": [["Na", "2e", 0.2367, 0.25, 0.0815], ["Na", "4f", 0.2517, 0.505, 0.7349], ["Mg", "2e", 0.7834, 0.25, 0.6467], ["C", "2e", 0.7313, 0.25, 0.936], ["P", "2e", 0.2939, 0.25, 0.415], ["O", "2e", 0.1503, 0.25, 0.5674], ["O", "2e", 0.5268, 0.25, 0.8499], ["O", "2e", 0.5914, 0.25, 0.4467], ["O", "2e", 0.7104, 0.25, 0.0812], ["O", "2e", 0.9576, 0.25, 0.8728], ["O", "4f", 0.2231, 0.0623, 0.3189]], "relaxed_in": "r²SCAN", "starting_structure": "a calculated one from the Materials Project"}, "ground_state": {"method": "r²SCAN", "program": "dft", "energy_above_hull_meV_per_atom": 0, "magnetic_order": "none"}, "notes_on_the_results": {"notes": ["The bands are r²SCAN's, corrected by a fit to HSE06's own levels at 50 k-points. Near the edges the fit misses a point that is left out of it by about 9 meV, on average.", "The bands have a gap of 6.51 eV, against a gap of 5.36 eV in r²SCAN with spin–orbit coupling.", "Within 0.3 eV of their bottom, the conduction bands have minima at Γ (one valley). Near the valence band's top the fit misses one of HSE06's own levels by 27 meV.", "A null Seebeck coefficient at one doping is where the Fermi level would lie over 0.5 eV beyond the gap, which wasn't calculated.", "The remaining notes are on the crystal's structure and ground state.", "Learned potentials relaxed some other structures of this formula and put them higher, and DFT didn't calculate them, so one may still be lower."]}, "run_times": {"this_property": ["r²SCAN+SOC single point with band energies, 5 runs (26 atoms, 36 k-points): from 18 s (bands at 8 k-points) to 58 s (bands at 78 k-points) on 16 vCPUs (AMD EPYC), summing to 2.6 min.", "Gaussian-process model of a hybrid's correction to the bands, 4 runs: 1 to 3 s each on 4 vCPUs (AMD EPYC), summing to 8 s.", "HSE06+SOC single point with band energies, 6 runs (26 atoms, 18 k-points, light settings): from 59 s to 2.0 min (both of those: bands at 6 k-points) on 32 vCPUs (AMD EPYC), summing to 7.8 min.", "BoltzTraP2, band interpolation and Boltzmann transport (26 atoms, 13 bands, 126 irreducible k-points): 6 s on 4 vCPUs (AMD EPYC).", "BoltzTraP2, band interpolation and search for valleys (26 atoms, 13 bands, 126 irreducible k-points): 3 s on 4 vCPUs (AMD EPYC).", "Together these used 4.8 vCPU-hours."]}}